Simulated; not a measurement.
{"formula": "NiCu2Au", "space_group": "Pmmm", "property": "optical response and colour of a metal", "method": {"name": "r²SCAN", "program": "dft", "known_error": "In our tests on 21 metals, its reflectance near 633 nm missed the measured one by 4 percentage points in the median, but by 19 to 28 in copper, TiN and AuAl₂, and in an earlier test by 38 in VN."}, "notes": ["The spectrum is that of independent particles, without local fields or spin–orbit coupling. The free electrons' damping isn't calculated, but taken as 0.1 eV. The transitions between bands are smeared by 0.1 eV, and their lifetimes, which would smooth peaks and dips, are left out.", "A reflectance is a flat surface's at normal incidence, and the colour is that of its mirror reflection in daylight. They and ε are means over polarisations. The film is free-standing and has that mean ε, and the sunlight is AM1.5G. The sphere is far smaller than the wavelength, and a value for a range is a mean over photon energy.", "r²SCAN puts the filled d bands of Cu and Au too high, so any transitions from them begin too low, in a true metal by some tenths of an eV.", "The lowest plasmon is taken as the first energy at which ε₁ rises through zero with an ε₂ under 2, or under 5 if that zero is sharp."], "values": {"unscreened_plasma_energy_of_free_electrons_eV": 5.83, "least_unscreened_plasma_energy_over_polarisations_eV": 5.54, "polarisation_of_plasmon_and_onset": "along b", "lowest_plasmon_eV": null, "interband_onset_eV": null, "reflectance_percent": {"450 nm": 58, "550 nm": 64, "633 nm": 67, "650 nm": 67}, "permittivity_at_633_nm": {"ε1": -12, "ε2": 19}, "interband_ε2": {"0.5 eV": 31, "0.75 eV": 34, "1 eV": 42, "1.25 eV": 37, "1.5 eV": 30, "2 eV": 18, "3 eV": 9.0, "5 eV": 5.8}, "plasmonic_quality_−ε1/ε2_at_633_nm": 0.62, "colour_CIELAB": {"L*": 84, "a*": 0, "b*": 6, "C*": 6}, "sunlight_absorbed_by_an_opaque_piece_percent": 33, "daylight_through_a_10_nm_film_percent": 26, "width_of_hyperbolic_range_eV": 0.0, "absorption_of_a_small_sphere_in_water_um2_per_um3": {"400 to 700 nm": 19, "700 to 1350 nm": 4.1}, "mean_interband_ε2_from_800_to_2500_nm": 36}, "structure": {"cell": {"a": 2.743, "b": 3.364, "c": 5.51}, "sites": [["Ni", "1a", 0, 0, 0], ["Cu", "2t", 0.5, 0.5, 0.2222], ["Au", "1c", 0, 0, 0.5]], "relaxed_in": "r²SCAN", "starting_structure": "a calculated one from the Alexandria database"}, "ground_state": {"method": "r²SCAN", "program": "dft", "energy_above_hull_meV_per_atom": 66, "magnetic_order": "none"}, "notes_on_the_results": {"notes": ["The free electrons' plasma energy is 5.83 eV (5.5 along a, 6.3 along b and 5.6 along c). The plasmon is given for light polarised along b, where the crystal conducts best. That polarisation's ε₁ first rises through zero at 7.17 eV, but with an ε₂ of 3.7 that is too damped to count as a plasmon. With such a loss a zero counts only if its width is under a fifth of its energy, and this one's width is 7.09 eV. That polarisation has no plasmon up to 24 eV.", "Up to 8 eV, the mean ε₂ of the transitions between bands has a local peak of 42 at 1.0 eV. For light polarised along b, the ε₂ of the transitions between bands is already over 1 at 0.3 eV, the lowest energy that is looked at, so no onset is given.", "At 633 nm, depending on the polarisation, it reflects 67% along a, 63% along b and 71% along c, a contrast of 8 points.", "The absorption of a small sphere of it in water has no strong, clear peak between 0.5 and 5 eV, but rises to 78 μm² per μm³ by 5 eV. The sphere's plasmon needs ε₁ near −3.5 and a small ε₂.", "From 7.17 eV to 7.42 eV, ε₁ is negative for one polarisation and positive for another, and that is the widest of several such stretches. But to count as hyperbolic it has to be larger in size than ε₂ in both, and no such range is 0.05 eV wide. Within that stretch it comes nearest at 7.32 eV, where ε is −0.44 + 3.4i along a, 0.09 + 3.8i along b and −0.33 + 3.4i along c."]}, "run_times": {"this_property": ["r²SCAN single point with independent-particle optics (4 atoms, 1,188 k-points, 594-point k-mesh for the optics, 62 bands, k·p interpolation between the k-points): 97 s on 4 vCPUs (Intel Xeon)."]}}